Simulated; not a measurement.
{"formula": "CrPd6Cu5", "space_group": "Cmmm", "property": "Bader charges", "method": {"name": "r²SCAN, with Bader's analysis of the density", "program": "our DFT code", "known_error": "In our tests on over 100 crystals, our DFT code's and VASP's mean charges of an element differed by 0.01 e in the median, and by about 0.3 e at most, in perchlorates, where our DFT code's match a calculation with all the electrons."}, "notes": ["Sites are numbered by element in the order of the structure's list, and are given only where an element's atoms differ by 0.05 e or more.", "A Bader charge is not an oxidation state: in a salt it's usually smaller, and in an alloy it also counts how the atoms share the space.", "Our own script averages the atoms' charges, and gives any maximum of the density on a bond between two like atoms of a non-metal or metalloid to those atoms.", "Electrons between the atoms, as in an electride, count as an atom's unless the density has a maximum there.", "The remaining notes are on the crystal's structure and ground state.", "r²SCAN can give a metal moments that are too large, or that the real one lacks, and can choose the wrong order."], "structure": {"cell": {"a": 4.237, "b": 12.677, "c": 6.008}, "sites": [["Cr", "2a", 0, 0, 0], ["Pd", "4l", 0, 0.5, 0.2533], ["Pd", "8n", 0, 0.1672, 0.2514], ["Cu", "2d", 0, 0, 0.5], ["Cu", "4i", 0, 0.3331, 0], ["Cu", "4j", 0, 0.3338, 0.5]], "relaxed_in": "r²SCAN", "starting_structure": "a calculated one from the Alexandria database"}, "values": {"mean_charges_e": {"Cr": 1.02, "Pd": -0.36, "Cu": 0.22}, "charges_of_unlike_sites_e": {"Pd1": -0.4, "Pd2": -0.33}, "mean_basin_volumes_Å3": {"Cr": 10.2, "Pd": 16.0, "Cu": 11.1}}, "ground_state": {"method": "r²SCAN", "program": "our DFT code", "energy_above_hull_meV_per_atom": 0, "magnetic_order": "antiferromagnetic"}, "run_times": {"this_property": ["Our DFT code, r²SCAN single point with Bader charges (24 atoms, 270 k-points, spin-polarised): 1.8 min on 16 vCPUs (AMD EPYC)."]}}